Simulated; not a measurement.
{"formula": "La2Pd2Sn", "space_group": "Immm", "property": "orbital make-up of the electronic states", "method": {"name": "r²SCAN, with Löwdin's projections of the states", "program": "our DFT code", "known_error": "In our tests on 61 crystals, our DFT code and VASP agreed within 0.05 eV on a centre and 1 point on a share nine times in ten, but another choice of orbitals often changes a share by 10 to 60% of itself, and typically moves a centre by 0.1 eV, or by 0.3 for an early metal's d and 0.7 for a metal's p."}, "notes": ["Our DFT code projects the states on free atoms' orbitals, made orthogonal by Löwdin's method, and our own script averages over energy, so counts and shares are approximate.", "A shell's centre is the mean energy of the middle 80% of its filled states, over all its element's atoms, and its marks are the means around their 10% and 90% points. Its count includes its share of the bonds, so a formally empty shell has one too.", "Energies are from the Fermi level, and states are counted down to −12 eV, or −17 for La 5d, Sn 5s and Sn 5p. A shell may have gaps between its marks, so its centre is a mean and needn't be a level. Weight in a distant band can pull a mark far out, and the centre too.", "Densities of states are of both spins, and are converged to about 5%, except beside narrow peaks and in dips. Those at the Fermi level are averaged over about 0.1 eV, so beside a steep edge they take in its tail.", "The rest of the states lies in shells that aren't named, such as most elements' outer s, or in no orbital, as between the atoms. Most metals' empty p shells aren't projected on, so their neighbours' counts and shares take in part of that weight.", "The d shell of La is wide enough to take in part of the neighbours' states, so its weight in the filled states and at the Fermi level can be too high.", "The f shell of La is empty in the free atom, so its count is mixed in from other states, and its weight in the filled states and at the Fermi level depends much on the projection.", "These states are calculated without spin–orbit coupling, which would split Sn 5p."], "values": {"filled_shells": {"La 5d": {"electrons_per_atom": 2.1, "centre_eV": -2.36, "lower_mark_eV": -5.2, "upper_mark_eV": -0.5}, "La 4f": {"electrons_per_atom": 0.2, "centre_eV": -1.91, "lower_mark_eV": -3.9, "upper_mark_eV": -0.3}, "Pd 4d": {"electrons_per_atom": 9.3, "centre_eV": -3.31, "lower_mark_eV": -4.1, "upper_mark_eV": -2.1}, "Sn 5s": {"electrons_per_atom": 1.3, "centre_eV": -7.54, "lower_mark_eV": -8.1, "upper_mark_eV": -3.5}, "Sn 5p": {"electrons_per_atom": 2.9, "centre_eV": -2.21, "lower_mark_eV": -4.3, "upper_mark_eV": -0.5}}, "states_at_the_fermi_level_per_eV_per_atom": 0.3, "mean_states_per_eV_per_atom_in_ranges_from_the_fermi_level": {"−1.5 to 0 eV": 0.63, "−0.3 to 0 eV": 0.35, "0 to 0.3 eV": 0.34, "0 to 1.5 eV": 0.9}, "shares_at_the_fermi_level_percent": {"La 5d": 49, "Sn 5p": 17, "Pd 4d": 13, "La 4f": 7, "Sn 5s": 2, "the rest": 12}, "states_at_the_fermi_level_per_eV_per_atom_of_its_element": {"La 5d": 0.37, "La 4f": 0.054, "Pd 4d": 0.099, "Sn 5s": 0.025, "Sn 5p": 0.26}}, "structure": {"cell": {"a": 4.738, "b": 6.019, "c": 8.574}, "sites": [["La", "4i", 0, 0, 0.2959], ["Pd", "4g", 0, 0.2728, 0], ["Sn", "2b", 0, 0.5, 0.5]], "relaxed_in": "r²SCAN", "starting_structure": "a calculated one from the Alexandria database"}, "ground_state": {"method": "r²SCAN", "program": "our DFT code", "energy_above_hull_meV_per_atom": 0, "magnetic_order": "none"}, "notes_on_the_results": {"notes": ["Within 1.5 eV of the Fermi level the density of states, per eV and atom and averaged over about 0.1 eV, is highest (1.38) at +1.20 eV. Within 1.5 eV of the Fermi level it is lowest (0.28) at +0.05 eV."]}, "run_times": {"this_property": ["Our DFT code, r²SCAN single point with density of states (5 atoms, 10×10×10 k-mesh, 18×18×18 k-mesh for the density of states): 24 s on 16 vCPUs (AMD EPYC)."]}}